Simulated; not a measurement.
{"formula": "C6H22N4O16P4Zn4", "space_group": "P-1", "property": "effective masses", "method": {"name": "r²SCAN+rVV10 without spin–orbit coupling or phonons, as the bare bands' conductivity masses, averaged over each edge's carriers at 300 K", "program": "The DFT code and BoltzTraP2 26.3.1", "known_error": "We have no test on bands as narrow as its holes', whose masses depend strongly on the functional, and whose real carriers often hop as small polarons, while in our tests the electrons' masses of 12 semiconductors were 8% off HSE06's."}, "notes": ["A carrier's mass is the harmonic mean over directions.", "The distance to the next band is the least at one k-point, among the states within 0.1 eV of the edge.", "A density-of-states mass gives the effective density of states at 300 K, and can lie under the conductivity mass where a band isn't parabolic.", "Values are capped at 50 mₑ. A heavier mass is only rough, and the interpolation's noise can make it far too light.", "Coordinates of k are in the reciprocal axes of the conventional cell.", "The remaining notes are on the crystal's structure and ground state.", "The gap in r²SCAN+rVV10 is typically 20 to 30% too narrow, by our tests."], "structure": {"cell": {"a": 8.19, "b": 8.155, "c": 8.943, "alpha": 111.03, "beta": 109.14, "gamma": 104.06}, "sites": [["N", "2i", 0.0409, 0.396, 0.2976], ["N", "2i", 0.2917, 0.78, 0.0882], ["H", "2i", 0.0152, 0.8953, 0.7987], ["H", "2i", 0.0412, 0.203, 0.0682], ["H", "2i", -0.0138, 0.5044, 0.7429], ["H", "2i", 0.0578, 0.3366, 0.5077], ["H", "2i", 0.1721, 0.6915, 0.6299], ["H", "2i", 0.1866, 0.4462, 0.3583], ["H", "2i", 0.1894, 0.7451, 0.1285], ["H", "2i", 0.3057, 0.6571, 0.0165], ["H", "2i", 0.2955, 0.0298, 0.0693], ["H", "2i", 0.3319, 0.8667, 0.9039], ["H", "2i", 0.4175, 0.8745, 0.2079], ["Zn", "2i", 0.208, 0.9726, 0.4663], ["Zn", "2i", 0.4815, 0.4661, 0.2203], ["C", "2i", 0.0212, 0.6021, 0.5634], ["C", "2i", 0.0405, 0.8024, 0.8573], ["C", "2i", 0.249, 0.8781, 0.9781], ["P", "2i", 0.1818, 0.2766, 0.8155], ["P", "2i", 0.4861, 0.7629, 0.5434], ["O", "2i", 0.022, 0.7271, 0.2421], ["O", "2i", 0.1678, 0.0948, 0.6714], ["O", "2i", 0.2554, 0.2797, 0.998], ["O", "2i", 0.3077, 0.4648, 0.8328], ["O", "2i", 0.2965, 0.143, 0.3758], ["O", "2i", 0.3938, 0.6512, 0.3355], ["O", "2i", 0.4121, 0.9204, 0.6001], ["O", "2i", 0.4232, 0.6239, 0.6123]], "relaxed_in": "r²SCAN+rVV10", "starting_structure": "a measured one from the Crystallography Open Database"}, "values": {"electron_mass_mₑ": 0.74, "electron_masses_by_direction_mₑ": {"at 14° from [111]": 0.55, "at 15° from a": 0.77, "at 14° from [01−1]": 1.1}, "electron_density_of_states_mass_mₑ": 0.76, "effective_density_of_conduction_states_at_300_K_per_cm3": 1.7e+19, "conduction_bottom_at": "Γ", "distance_to_the_next_conduction_band_eV": 1.65, "hole_mass_mₑ": 13, "hole_masses_by_direction_mₑ": {"at 15° from b": 7.0, "at 16° from [011]": 15, "at 2° from the normal to the bc plane": "over 50"}, "hole_density_of_states_mass_mₑ": 11, "effective_density_of_valence_states_at_300_K_per_cm3": 9.3e+20, "valence_top_at": "zone-boundary point k = (0.5, 0, 0)", "distance_to_the_next_valence_band_eV": 0.02}, "ground_state": {"method": "r²SCAN+rVV10", "program": "dft", "energy_above_hull_meV_per_atom": 71, "magnetic_order": "none"}, "notes_on_the_results": {"notes": ["The valence band comes within 0.02 eV of its top at Γ too.", "Holes, whose edge lies at the zone-boundary point k = (0.5, 0, 0): 6.96 mₑ at 15° from b, 14.6 at 16° from [011] and 62 at 2° from the normal to the bc plane, with a harmonic mean of 13.1. Their band comes within 0.02 eV of that edge at Γ, where the gap counts as direct. Their density-of-states mass, with all bands and valleys, is 11.1 mₑ. At the edge's own wavevector, the next band lies 0.13 eV lower. Among the states within 0.1 eV of the edge, that vertical distance falls to about 0.02 eV."]}, "run_times": {"this_property": ["r²SCAN+rVV10 single point with band energies, 5 runs (56 atoms, 3×3×3 k-mesh): from 23 s (bands at 63 k-points) to 63 s (bands at 298 k-points) on 16 vCPUs (AMD EPYC), summing to 3.8 min.", "BoltzTraP2, band interpolation and Boltzmann transport (56 atoms, 9 bands, 592 irreducible k-points): 8 s on 4 vCPUs (AMD EPYC).", "Together these used 62 vCPU-minutes."]}}